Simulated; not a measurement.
{"property": "capture of carriers at a defect's level", "host": "β-Ga₂O₃", "formula": "Ga2O3", "space_group": "C2/m", "defect": "In on a site of Ga next to S on a site of O", "symbol": "In_Ga–S_O", "level": "(+1/0)", "lies_on": "site 1 of O's 3 kinds (3 Ga at a mean 1.91 Å in the crystal) and site 2 of Ga's 2 kinds (6 O at a mean 2.00 Å in the crystal)", "series": ["Capture at the levels of In_Ga–S_O in β-Ga₂O₃", "Capture at the (+1/0) level of In_Ga in β-Ga₂O₃, alone and with a neighbouring defect", "Capture at the (+1/0) level of S_O in β-Ga₂O₃, alone and with a neighbouring defect"], "method": "Every value is calculated by DFT, and not measured, in our plane-wave PAW DFT code. Each is under its method's name: the screened hybrid HSE06; DD-r²SCAN, which is r²SCAN with a share of 1/ε∞ = 0.265 of unscreened exact exchange; the middle-range hybrid HISS; or plain r²SCAN, whose gap is too narrow. The cell has 170 sites, on r²SCAN's lattice, with one mean-value k-point and smooth cutoffs centred on 510 eV (HSE06 and HISS) and 540 eV (DD-r²SCAN and r²SCAN). Each charge's start came from a search of many sites, shapes and spins in r²SCAN and HSE06, on an earlier build. HSE06 relaxed those starts. To find two states that a downhill path joins, one charge's structure is then given the other charge and relaxed. Each method relaxed both states at those spins, and followed each along the line through the minima, with closed shells kept unpolarised. Lower electronic states were searched for at both minima's structures, and not at the other points. The points take a looser SCF tolerance than the default, which moved a test's energy by under 0.2 meV. Where the carrier leaves its orbital on the defect, the difference of the two curves is extended as a straight line. Levels have Kumagai and Oba's correction (Phys. Rev. B 89, 195205), and count from that method's own band edges. The ions beyond the cell are added, as a second vibration that a point charge displaces, to the relaxation energies, Huang–Rhys factors, light, barriers and cross-sections. Cross-sections follow Alkauskas, Yan and Van de Walle (Phys. Rev. B 90, 075202), on each method's anharmonic curves. All take HSE06's electron–phonon coupling with the bands within 26 meV of the edge, uncorrected for the cell's charge, and a point charge's Sommerfeld factor at HSE06's harmonic mean mass. That analysis is by our own code. There is no spin–orbit coupling, dispersion term, vibrational entropy or narrowing of the gap by vibrations.", "lab_check": {"result": "This kind missed most of the marks that were set before it was compared with measurements. Only its levels passed. The figures are HSE06's, mostly for Si, Ge and GaN, and no gate oxide or silicon nitride was checked.", "levels": "Passed in HSE06 and DD-r²SCAN, and missed in the other two. 55 of 57 were found, and missed by 0.13 eV on average (10% of the gap), and by up to 0.67. DD-r²SCAN's missed by 0.13, HISS's by 0.18 and r²SCAN's by 0.28. Differences within a host missed by 0.14 eV, which is 90% of their mean size, though those over 0.2 eV had the right sign in 93% of pairs. The only three in oxides (Ga₂O₃ and ZnO) were all about 0.4 eV too shallow (34 to 71% of their depth). HSE06's gaps of GaN and AlN are 8% too narrow, and the other hybrids' 5 to 16% too wide. Oxides' gaps may be further off.", "relaxation_energies": "Missed. 20 were too large by 0.17 eV on average (53% of the measured mean), as an offset and not a factor, and the other hybrids' were larger still. In GaN about 0.07 eV of that comes from how the measured ones are defined. Changes within a host were good to 28%, and those over 0.1 eV had the right sign in 96% of pairs. Ten phonon energies were 37% too low, largely as they leave out the ions beyond the cell.", "light": "Missed. All 16 energies were too low, by 0.45 eV on average (17%; DD-r²SCAN's missed by 12% and HISS's by 11%) and by up to 1.3 in ZnO, though changes over 0.2 eV within a host all had the right sign. Ten widths in GaN were within 11% on average, but their order was unreliable.", "cross_sections": "Missed badly. 30 of 44 got a value. The 16 that release under three times their relaxation energy were off by a median factor of 10, and by up to 10⁵. The other 14 were off by a median factor of about 6,000, and by up to 10¹⁰ or more, nearly all too low, as were all 7 at attractive centres.", "barriers": "Missed. The cross-sections' own had a value for only 11, which missed by 0.02 eV on average, or as much as their size. Of the 16 classical barriers on the curves, 8 were under 0.1 eV, and the rest were 0.12 to 2.3 eV. So a high barrier or a small cross-section here doesn't show that the real capture is slow."}, "known_error": "A random sample, of 69 levels of 25 defects, was repeated in HSE06 in a cell about twice as large, at one k-point. In gaps over 2 eV the levels moved by 0.3% of the gap on average, the relaxation energies by 1.5% of their mean and the barriers by 5% of theirs. In narrower gaps those were 1.3%, 7% and 27%, the last mostly in a few cases. Cross-sections typically moved under twofold, but at worst by over 10⁵ (in Ge). By the later, fuller set of those repeats, about one in nine distances between the minima, and one in seven Huang–Rhys factors, moved by 10% or more. Searching 26 crossings in all coordinates changed their barriers by about 20% of their mean, and lowered 5 by over 0.1 eV. In a small cell, VASP's HSE06 repeated 172 sums of the two relaxation energies to 0.3% of their mean in the wider gaps, and to 0.5% in the narrower. In one more it ended in another electronic state, and was 55% higher. A barrier that rests on an extended curve is rough. Searching 61 defects again, with three times the random moves, found a lower state at 7 of their 183 stable charges (4%).", "definitions": "Q is the mass-weighted distance along the straight line from the higher charge's minimum (x = 0) to the lower's (x = 1). A charge's relaxation energy is its energy at the other's structure above its own minimum. Its phonon energy is from the cell's curvature along Q about that minimum, and its Huang–Rhys factor counts the phonons in its relaxation. A barrier on the curves is the least classical energy at which the two states meet, with the carrier at its band's edge. Tunnelling or a crossing off the line can make a real activation energy far lower, and a repulsive centre's field adds to it. Marcus's is (released − λ)²/4λ, for the mean relaxation energy λ, where the two are within twofold. A capture is inverted if it releases more than the final charge's relaxation energy. Light's energies are vertical ones, between the level and that band's edge. They're given where they lie in the gap and both charges keep the carrier on the defect, and don't show that it glows. A width is at half height, for a Gaussian. It takes one vibration along the line for all those in the cell, and so is narrower than they would give wherever soft and stiff ones both take part. A cross-section is for direct capture by many phonons alone, into one final structure, and is the coefficient over √(3kT/m), with the density-of-states mass. It leaves out capture through excited or hydrogen-like states, other vibrations, Auger capture and light, so a real one can be far larger. The carrier is taken to be in its band, though many oxides trap holes by themselves. A host's atom between the sites, with an empty site beside it, has sometimes just swung aside by about 1 Å, with its bonds whole. A small v is a vacancy.", "notes_with_values_in_HSE06_unless_they_name_another_method": ["In this host HSE06 traps a hole with no defect, about 0.24 eV from its band's edge. So a defect binds one only by as much as its level is deeper than that.", "Some of these results are doubtful; see the notes after them."], "band_gap_eV": {"HSE06": 4.21, "DD-r²SCAN": 5.54, "HISS": 5.39, "r²SCAN": 3.02}, "level_above_valence_band_eV": {"HSE06": 1.14, "DD-r²SCAN": 1.76, "HISS": 1.61, "r²SCAN": 0.43}, "distance_between_the_minima_u½Å": {"HSE06": 2.54, "DD-r²SCAN": 2.59, "HISS": 2.59, "r²SCAN": 2.32}, "longest_move_of_an_atom_Å": {"HSE06": 0.25, "DD-r²SCAN": 0.25, "HISS": 0.26, "r²SCAN": 0.21}, "part_of_each_relaxation_energy_from_ions_beyond_the_cell_eV": 0.3, "states": [{"charge": 1, "net_spin_μB": 1, "structure_in_HSE06": "One In lies on a 6-fold site of Ga, with 5 O at 2.06 to 2.18 Å and 1 S at 2.53 Å. One S lies 0.63 Å from a 3-fold site of O, with 3 Ga at 2.23 to 2.88 Å, 3 O at 2.39 to 2.84 Å and 1 In at 2.53 Å. Those two atoms are 2.53 Å apart.", "relaxation_is_a_rough_one_from_an_extended_curve_in": "r²SCAN", "relaxation_energy_eV": {"HSE06": 0.95, "DD-r²SCAN": 1.02, "HISS": 1.06, "r²SCAN": 0.72}, "phonon_energy_meV": {"HSE06": 31, "DD-r²SCAN": 31, "HISS": 32, "r²SCAN": 28}, "Huang_Rhys_factor": {"HSE06": 25.0, "DD-r²SCAN": 27.0, "HISS": 27.0, "r²SCAN": 19.0}}, {"charge": 0, "net_spin_μB": 0, "structure_in_HSE06": "One In lies on a 6-fold site of Ga, with 5 O at 2.06 to 2.22 Å and 1 S at 2.39 Å. One S lies 0.52 Å from a 3-fold site of O, with 2 Ga at 2.18 to 2.29 Å, 1 In at 2.39 Å and 2 O at 2.76 to 2.80 Å. Those two atoms are 2.39 Å apart.", "relaxation_energy_eV": {"HSE06": 1.29, "DD-r²SCAN": 1.38, "HISS": 1.41, "r²SCAN": 1.04}, "phonon_energy_meV": {"HSE06": 36, "DD-r²SCAN": 37, "HISS": 38, "r²SCAN": 34}, "Huang_Rhys_factor": {"HSE06": 31.0, "DD-r²SCAN": 33.0, "HISS": 33.0, "r²SCAN": 25.0}}], "electron_capture": {"reaction": "In_Ga–S_O(+1) + e⁻ → In_Ga–S_O(0)", "centre": "attractive", "energy_released_eV": {"HSE06": 3.07, "DD-r²SCAN": 3.78, "HISS": 3.78, "r²SCAN": 2.59}, "Marcus's_barrier_eV": {"HSE06": 0.85, "DD-r²SCAN": 1.38, "HISS": 1.32, "r²SCAN": 0.82}, "emitted_light_eV": {"HSE06": 1.78, "DD-r²SCAN": 2.4, "HISS": 2.37, "r²SCAN": 1.55}, "its_width_at_0_K_eV": {"HSE06": 0.6, "DD-r²SCAN": 0.62, "HISS": 0.63, "r²SCAN": 0.55}, "absorbed_light_that_frees_the_carrier_eV": {"HSE06": 4.02, "DD-r²SCAN": 4.81, "HISS": 4.84}, "doubts_on_the_cross_section": "With the coupling at In_Ga–S_O(+1) instead, HSE06 gives 5.6e-21 cm². An attractive centre often captures much faster through its hydrogen-like states.", "direct_multiphonon_cross_section_at_300_K_cm²": {"HSE06": 5.2e-22, "DD-r²SCAN": "under 1e-24", "HISS": "under 1e-24", "r²SCAN": 2.4e-21}, "in_HSE06": {"coupling_eV_per_u½Å": 0.0013, "coupling_taken_at": "In_Ga–S_O(0)", "Sommerfeld_factor_at_300_K": 7.7, "coefficient_at_300_K_cm³_per_s": 1.2e-14, "cross_section_cm²": {"150 K": 3.8e-23, "450 K": 4.9e-21}, "its_activation_energy_near_300_K_eV": 0.13}}, "hole_capture": {"reaction": "In_Ga–S_O(0) + h⁺ → In_Ga–S_O(+1)", "centre": "neutral", "energy_released_eV": {"HSE06": 1.14, "DD-r²SCAN": 1.76, "HISS": 1.61, "r²SCAN": 0.43}, "barrier_rests_on_an_extended_curve_in": "HSE06, DD-r²SCAN and r²SCAN", "barrier_on_the_curves_eV": {"HSE06": 0.01, "r²SCAN": 0.04}, "Marcus's_barrier_eV": {"HSE06": 0.0, "DD-r²SCAN": 0.06, "HISS": 0.03, "r²SCAN": 0.06}, "emitted_light_eV": {"HSE06": 0.19, "DD-r²SCAN": 0.74, "HISS": 0.55}, "its_width_at_0_K_eV": {"DD-r²SCAN": 0.47}, "absorbed_light_that_frees_the_carrier_eV": {"HSE06": 2.42, "DD-r²SCAN": 3.14, "HISS": 3.02, "r²SCAN": 1.48}, "direct_multiphonon_cross_section_at_300_K_cm²": {"HSE06": 7e-15, "DD-r²SCAN": 1.6e-16, "HISS": 8.6e-16, "r²SCAN": 2.5e-15}, "its_range_among_the_hybrids_in_decades": 1.6, "in_HSE06": {"coupling_eV_per_u½Å": 0.017, "coupling_taken_at": "In_Ga–S_O(+1)", "Sommerfeld_factor_at_300_K": 1.0, "coefficient_at_300_K_cm³_per_s": 4.2e-08, "cross_section_cm²": {"150 K": 9.7e-15, "450 K": 5.7e-15}, "its_activation_energy_near_300_K_eV": -0.01}}, "agreement_between_methods": {"the_level_lies": {"in the gap's lower half": "HSE06, DD-r²SCAN, HISS and r²SCAN"}, "the_lower_barrier_on_the_curves_is": {"the hole's": "HSE06, DD-r²SCAN, HISS and r²SCAN"}, "the_electron's_capture_is": {"inverted": "HSE06, DD-r²SCAN, HISS and r²SCAN"}, "the_hole's_capture_is": {"inverted": "HSE06, DD-r²SCAN and HISS", "not inverted": "r²SCAN"}, "range_of_λ_among_the_hybrids_as_percent_of_its_mean": 10}, "atoms_in_HSE06": {"orbital_that_takes_the_carrier": "By Löwdin's projections at x = 0.5 and one k-point, which can make like atoms differ, it has 44% on S1 (mostly p) and 28% on O6 (mostly p), and 2% on the half of the atoms that is furthest from the defect.", "bonds_and_near_distances_that_change_most_Å_from_+1_to_0": ["S1–O6 2.39 → 2.76", "Ga5–O6 2.089 → 1.899", "In1–S1 2.528 → 2.391", "Ga4–O6 2.019 → 1.940", "Ga4–O7 2.020 → 2.084", "Ga2–S1 2.339 → 2.286", "O4–In1 2.151 → 2.198"], "columns": "atom | place at x = 0, in Å from the defect's middle | move to x = 1, in Å | moments at x = 0 and 1, in μB | Bader charges likewise", "nearest_atoms": ["In1 | -0.45 0.91 0.75 | -0.04 0.00 0.00 | 0.05 0.00 | 1.94 1.91", "S1 | 0.45 -0.91 -0.75 | -0.04 0.10 0.10 | 0.42 0.00 | -0.70 -1.00", "O1 | -2.44 0.82 0.25 | -0.05 0.03 0.03 | 0.02 0.00 | -1.33 -1.34", "O2 | -0.04 2.50 -0.54 | -0.01 0.03 0.00 | 0.01 0.00 | -1.32 -1.34", "O3 | -0.57 2.49 2.15 | 0.00 0.00 0.01 | 0.00 0.00 | -1.34 -1.34", "O4 | 1.59 0.87 1.45 | 0.00 0.02 0.03 | 0.01 0.00 | -1.34 -1.34", "O5 | -0.56 -0.79 2.12 | 0.00 0.00 0.06 | 0.02 0.00 | -1.33 -1.34", "Ga1 | -0.67 -0.70 -2.67 | 0.03 0.02 0.10 | 0.01 0.00 | 1.87 1.85", "Ga2 | -0.46 -2.38 0.82 | 0.00 0.04 -0.02 | 0.01 0.00 | 1.97 1.95", "O6 | 2.31 -2.11 -1.65 | 0.19 -0.12 -0.11 | 0.34 0.00 | -1.15 -1.34", "Ga3 | 2.85 -2.20 0.17 | -0.06 -0.01 -0.10 | 0.01 0.00 | 1.98 1.98", "Ga4 | 2.73 -0.62 -2.93 | -0.01 -0.06 0.04 | 0.00 0.00 | 2.05 2.05", "Ga5 | 2.67 -3.74 -2.91 | 0.05 0.00 0.01 | 0.01 0.00 | 2.05 2.05", "O7 | 2.88 0.85 -4.31 | 0.00 0.00 0.01 | 0.00 0.00 | -1.35 -1.35"]}, "curves_in_HSE06": {"columns": "x | Q in u½Å | the cell's energy in eV above its own minimum, of In_Ga–S_O(+1) | of In_Ga–S_O(0). Brackets mark a point that the curve leaves out, as one charge's electrons are changing their state there or before it, and a dash one that wasn't obtained.", "points": ["-1.78 | -4.53 | 2.488 | –", "-1.32 | -3.35 | 1.402 | (4.851)", "-0.88 | -2.25 | 0.615 | 3.436", "-0.45 | -1.14 | 0.152 | 2.065", "0.00 | 0.00 | 0.000 | 0.991", "0.25 | 0.64 | 0.044 | 0.560", "0.50 | 1.27 | 0.171 | 0.250", "0.75 | 1.91 | 0.376 | 0.063", "1.00 | 2.54 | 0.652 | 0.000", "1.37 | 3.49 | (1.168) | 0.144", "1.76 | 4.47 | – | 0.610", "2.14 | 5.44 | – | 1.415", "2.53 | 6.41 | – | 2.620"]}, "host_crystal": {"primitive_cell_Å": ["0.0000 3.0398 0.0000", "-1.3888 0.0000 5.6410", "6.1283 -1.5199 0.0022"], "supercell_matrix": [[-2, -2, -1], [-4, 1, 0], [1, -1, -2]], "nearest_image_Å": 12.6, "means_over_directions_in_r²SCAN": {"optical_permittivity": 3.78, "static_permittivity": 11.0, "mean_longitudinal_optical_phonon_meV": 80}, "masses_of_one_band_and_valley_in_HSE06": {"electron": {"density_of_states": 0.27, "harmonic_mean": 0.27}, "hole": {"density_of_states": 3.7, "harmonic_mean": 3.6}}}, "notes_on_the_results": {"notes_with_values_in_HSE06_unless_they_name_another_method": ["In_Ga–S_O(+1) is never the lowest charge (a negative U), by at least 0.45 eV: +2 and 0 are equal at 1.59 eV from the valence band's edge.", "In the search for starts this pair at 0 lay above its separated parts at every Fermi level, so there it isn't bound, and would last only while they can't move."]}, "run_times": ["HSE06 relaxation and search for lower electronic states in our DFT code, 3 runs (170 atoms): 21 to 24 s each on one H100.", "HSE06 in our DFT code: both charges' relaxations, the points of both curves, and the searches for lower electronic states (170 atoms): 178 s on one H100.", "HSE06 relaxation of the perfect supercell, and band edges in the primitive cell, in our DFT code (170 atoms): 19 s on one H200.", "HSE06 electron–phonon couplings with the band edges in our DFT code (170 atoms): 165 s on one H100.", "DD-r²SCAN in our DFT code: both charges' relaxations, the points of both curves, and the searches for lower electronic states (170 atoms): 255 s on one H100.", "DD-r²SCAN relaxation of the perfect supercell, and band edges in the primitive cell, in our DFT code (170 atoms): 17 s on one H200.", "HISS in our DFT code: both charges' relaxations, the points of both curves, and the searches for lower electronic states (170 atoms): 275 s on one H100.", "HISS relaxation of the perfect supercell, and band edges in the primitive cell, in our DFT code (170 atoms): 51 s on one H200.", "r²SCAN in our DFT code: both charges' relaxations, the points of both curves, and the searches for lower electronic states (170 atoms): 840 s on 32 vCPUs (Intel Xeon 6975P-C).", "r²SCAN relaxation of the perfect supercell, and band edges in the primitive cell, in our DFT code (170 atoms): 20 s on 32 vCPUs (AMD EPYC)."]}